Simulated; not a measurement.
{"formula": "Fe4Al3", "space_group": "I4/mmm", "property": "magnetic ground state among collinear orders", "method": {"name": "r²SCAN", "program": "dft", "known_error": "On metals of V to Ni other than oxides and halides in our tests, it told rightly whether a magnet has a net moment or is an antiferromagnet in 82 of 96, made strong magnets' net moments 14% too large on average, and gave moments to 13 of 22 that have no magnetic order. Its competing phases and elements may have used one too. Put on one zero, their energies agreed within 0.13 meV per atom in nine of ten, but about one magnetic run in fifty ended in another state."}, "notes": ["The moments are spins alone, and a site's is that within a sphere whose radius is about 0.4 of its atom's shortest bond.", "A label such as Fe1 counts that element's sites, in the structure's order.", "r²SCAN puts the magnetic metals Cr, Fe and Co too low in energy beside many of their compounds, so one that has been made can seem unstable, most of all where that element is among its competing phases.", "r²SCAN can give a metal moments that are too large, or that the real one lacks, and can choose the wrong order."], "caution": "Some of these results are doubtful; see the notes after them.", "structure": {"cell": {"a": 3.05, "c": 19.151}, "sites": [["Fe", "4e", 0, 0, 0.1385], ["Fe", "4e", 0, 0, 0.4268], ["Al", "2a", 0, 0, 0], ["Al", "4e", 0, 0, 0.2931]], "relaxed_in": "r²SCAN", "starting_structure": "a calculated one from the Alexandria database"}, "values": {"magnetic_order": "antiferromagnetic", "kind_of_order_is_decided_in_this_method": true, "net_moment_μB_per_formula_unit": 0.0, "site_moments_μB": {"Fe1": [2.43, -2.43], "Fe2": [2.69, -2.69], "Al1": [0.11, -0.11], "Al2": [0.05, -0.05]}, "list_of_orders": [{"order": "the ground state's order (spins opposed in none of the Fe1–Fe2 pairs at 2.48 Å, none of the Fe2–Fe2 pairs at 2.80 Å, all of the Fe1–Fe1 pairs at 4.88 Å and all of the Fe1–Fe2 pairs at 5.62 Å)", "energy_meV_per_magnetic_atom": -11.6}, {"order": "parallel spins", "energy_meV_per_magnetic_atom": 0}, {"order": "spins opposed in none of the Fe1–Fe2 pairs at 2.48 Å, all of the Fe2–Fe2 pairs at 2.80 Å, none of the Fe1–Fe1 pairs at 4.88 Å and none of the Fe1–Fe2 pairs at 5.62 Å", "energy_meV_per_magnetic_atom": 43}, {"order": "spins opposed in all of the Fe1–Fe2 pairs at 2.48 Å, all of the Fe2–Fe2 pairs at 2.80 Å, all of the Fe1–Fe1 pairs at 4.88 Å and none of the Fe1–Fe2 pairs at 5.62 Å (1.2 to 2.2 μB on Fe)", "energy_meV_per_magnetic_atom": 583}]}, "ground_state": {"method": "r²SCAN", "program": "dft", "energy_above_hull_meV_per_atom": 38}, "notes_on_the_results": {"notes": ["By their coarse meshes of k-points, the list's energies can be several meV off.", "Spins are parallel out to 4.59 Å, and opposed in all of the Fe1–Fe1 pairs at 4.78 Å and in none of the Fe1–Fe2 pairs at 4.98 Å.", "This is the lowest state found from 19 collinear starts. The list's distances and energies, per Fe, are from rougher runs with fewer k-points, on the structure relaxed from parallel spins. With the two compared states relaxed and with the full k-points, this state lies 13.8 meV per Fe below parallel spins. The list leaves out further states, from +54 up."]}}